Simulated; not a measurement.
{"formula": "YCu2Si2", "space_group": "P4/nmm", "property": "plasma frequency and Fermi velocity", "method": {"name": "r²SCAN", "program": "The DFT code and BoltzTraP2 26.3.1", "known_error": "In our tests on 28 metals, its plasma frequencies missed the measured ones by 13% in the median and were mostly too high, most of all in the magnets Fe and FeSn, at 1.7 and 2.6 times the measured."}, "notes": ["BoltzTraP2 interpolated the bands from 5661 irreducible k-points. The sums over the Fermi surface are at 300 K, without spin–orbit coupling. The plasma frequency is Drude's, unscreened. All electrons are taken to have one mean free path λ, which isn't calculated. Correlations that make electrons heavier are left out."], "caution": "The crystal's structure or ground state is in some doubt; see the notes after the results.", "structure": {"origin_choice": 2, "cell": {"a": 3.979, "c": 9.851}, "sites": [["Y", "2c", 0.25, 0.25, 0.2474], ["Cu", "2a", 0.75, 0.25, 0], ["Cu", "2c", 0.25, 0.25, 0.632], ["Si", "2b", 0.75, 0.25, 0.5], ["Si", "2c", 0.25, 0.25, 0.8685]], "relaxed_in": "r²SCAN", "starting_structure": "a calculated one from the Alexandria database"}, "values": {"plasma_frequency_eV": 4.62, "rms_fermi_velocity_1e5_m_per_s": 6.34, "resistivity_times_mean_free_path_1e-16_ohm_m2": 15.4, "lowest_plasma_frequency_eV": 4.17, "highest_plasma_frequency_eV": 4.82, "resistivity_times_mean_free_path_along_best_axis_1e-16_ohm_m2": 14.3, "resistivity_times_mean_free_path_along_worst_axis_1e-16_ohm_m2": 18.4}, "ground_state": {"method": "r²SCAN", "program": "dft", "energy_above_hull_meV_per_atom": 74, "magnetic_order": "none"}, "notes_on_the_results": {"notes": ["The plasma frequency is 4.82 eV in the ab plane and 4.17 along c, with a root mean square of 4.62. On their own k-mesh, these sums have 0.32 states per eV and atom at the Fermi level.", "The resistivity times λ is 14.3 × 10⁻¹⁶ Ω m² in the ab plane and 18.4 along c, with a harmonic mean of 15.4.", "The remaining notes are on the crystal's structure and ground state.", "The crystal lies 74 meV per atom above another structure of this formula, one from the Materials Project in space group I4/mmm."]}, "run_times": {"this_property": ["r²SCAN single point with band energies (10 atoms, 294 k-points, bands at 60 k-points): 25 s on 4 vCPUs (Intel Xeon).", "r²SCAN single point with band energies, 15 runs (10 atoms, 294 k-points): from 8 s (bands at 320 k-points) to 43 s (bands at 1,132 k-points) on 16 vCPUs, summing to 5.1 min.", "BoltzTraP2, band interpolation and Boltzmann transport, 5 runs (10 atoms, 4 bands): from 5 s (60 irreducible k-points) to 32 s (2,023 irreducible k-points) on 4 vCPUs (AMD EPYC), summing to 61 s.", "BoltzTraP2, band interpolation and Boltzmann transport (10 atoms, 4 bands, 5,661 irreducible k-points): 2.5 min on 32 vCPUs (Intel Xeon).", "Together these used 2.8 vCPU-hours."]}}